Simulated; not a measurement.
{"formula": "Na3Li2Co3N3", "space_group": "P-62m", "property": "relaxed structure and formation energy", "method": {"name": "r²SCAN", "program": "dft", "known_error": "On compounds other than oxides and halides in our tests, it missed measured formation enthalpies by 0.06 eV per atom and volumes by 1.6% on average. Its competing phases and elements may have used any of our builds. Put on one zero, their energies agreed within 0.13 meV per atom in nine of ten, but about one magnetic run in fifty ended in another state."}, "notes": ["A learned potential took the relaxation's first steps, and DFT finished it. No distortion of lower symmetry was looked for, except any that an order of spins or orbitals brings, so the crystal may be unstable against one.", "The hull is built from a list of measured and predicted phases of these elements, in the same method. Most of those were relaxed by a learned potential and then loosely by DFT, which in a few left the potential's cell as it was.", "In our tests the cohesive energies of 22 transition metals missed by 0.4 eV per atom on average, and a compound carries its elements' errors in proportion.", "Our list of phases has no other structure of this formula, so none was compared.", "Its gap is called direct or indirect in the zone of the magnetic cell, which is twice as large as the crystal's primitive cell and folds its bands.", "r²SCAN can choose the wrong magnetic order, or give one to a crystal that really has none."], "caution": "Some of these results are doubtful; see the notes after them.", "values": {"formation_energy_eV_per_atom": -0.219, "energy_above_hull_meV_per_atom": 0, "cohesive_energy_eV_per_atom": 3.39, "band_gap_eV": 0.1, "gap_is_direct": false, "least_direct_gap_eV": 0.12, "density_g_per_cm3": 3.19, "volume_Å3_per_atom": 14.26, "magnetic_order": "antiferromagnetic", "kind_of_order_is_decided_in_this_method": true, "net_moment_μB_per_formula_unit": 0.0, "dimensions_of_bonding": 3, "is_polar": false, "nearest_neighbours_Å": {"Co–N": 1.75, "Li–N": 2.21, "Na–N": 2.49}, "neighbours": {"Na": "3 N (1 at 2.49 and 2 at 2.50 Å), 2 Li at 2.71 Å and 6 Co at 3.05 Å", "Li": "3 N at 2.21 Å, 3 Na at 2.71 Å and 6 Co at 2.82 Å", "Co": "2 N at 1.75 Å (179° apart), 4 Li at 2.82 Å and 6 Na at 3.05 Å", "N": "2 Co at 1.75 Å (179° apart), 2 Li at 2.21 Å and 3 Na (1 at 2.49 and 2 at 2.50 Å) [NCo₂Li₂Na₃ pentagonal bipyramid]"}, "shortest_distances_of_other_pairs_Å": {"Na–Na": 3.23, "Li–Li": 3.5, "Co–Co": 3.5}, "lowest_mixture_of_other_formulas": [{"formula": "Na2CoN", "space_group": "P4/mmm", "share_of_atoms": 0.525, "formation_energy_eV_per_atom": -0.111, "structure_is_from": "our own calculations"}, {"formula": "Li3CoN2", "space_group": "Ibam", "share_of_atoms": 0.364, "formation_energy_eV_per_atom": -0.403, "structure_is_by_analogy": true}, {"formula": "Co", "share_of_atoms": 0.081}, {"formula": "NaN2", "space_group": "P4/mmm", "share_of_atoms": 0.03, "formation_energy_eV_per_atom": -0.142, "structure_is_from": "OQMD"}], "energy_above_that_mixture_meV_per_atom": -11}, "structure": {"cell": {"a": 7.195, "c": 3.499}, "sites": [["Na", "3f", 0.2588, 0, 0], ["Li", "2c", "1/3", "2/3", 0], ["Co", "3g", 0.606, 0, 0.5], ["N", "3f", 0.6042, 0, 0]], "relaxed_in": "r²SCAN", "before_relaxation": {"source": "a calculated one, made by putting other elements into a structure from the Materials Project or the Crystallography Open Database and relaxing it with the learned potential PET-OMat", "space_group": "P-62m", "cell": {"a": 7.365, "c": 3.427}, "sites": [["Na", "3f", 0.2573, 0, 0], ["Li", "2c", "1/3", "2/3", 0], ["Co", "3g", 0.604, 0, 0.5], ["N", "3f", 0.6044, 0, 0]]}}, "notes_on_the_results": {"notes": ["Through its 3 N, Na shares edges with 2 Li, and corners with 6 Na (Na–N–Na 80 to 140°) and 2 Li. Through its 3 N, Li shares edges with 3 Na, and corners with 3 Na and 3 Li (Li–N–Li 140°). That count leaves out Co.", "The formation energy is relative to bcc Na, bcc Li, ferromagnetic fcc Co (lower in r²SCAN than its usual form) and N₂ molecules.", "The relaxed crystal is itself among the listed phases, one from our own calculations.", "In its magnetic order, a distortion strains the crystal by up to 0.7% and shifts atoms by up to 0.03 Å, which is averaged out in the structure that is given.", "Calculated moments can open a gap as narrow as this crystal's in one that is really a metal, as r²SCAN's do in TaSe₂, though a real gap may also be wider."]}, "run_times": {"relaxation_and_ground_state": ["r²SCAN single point, 6 runs (11 atoms): from 17 s (432 k-points, light settings) to 42 s (432 k-points, spin-polarised, light settings) on 4 vCPUs (Intel Xeon), summing to 2.9 min.", "r²SCAN single point, 15 runs (spin-polarised): from 7 s (11 atoms, 735 k-points) to 74 s (22 atoms, 198 k-points, light settings) on 16 vCPUs, summing to 7.8 min.", "r²SCAN relaxation, 3 runs (11 atoms, spin-polarised): from 62 s (297 k-points, 4 steps) to 1.9 min (275 k-points, 9 steps) on 16 vCPUs, summing to 4.2 min.", "r²SCAN single point, 2 runs (22 atoms, 6×6×6 k-mesh, spin-polarised, light settings): 22 to 35 s each on 16 vCPUs (Intel Xeon).", "r²SCAN relaxation, 3 runs (spin-polarised): from 21 s (11 atoms, 686 k-points, 5 steps) to 45 s (22 atoms, 128 k-points, 6 steps) on 16 vCPUs (Intel Xeon), summing to 94 s.", "r²SCAN single point with band energies, 2 runs (22 atoms, 300 k-points, spin-polarised): 46 s (bands at 38 k-points) and 85 s (bands at 142 k-points) on 16 vCPUs (Intel Xeon).", "Together these used 4.7 vCPU-hours."]}}